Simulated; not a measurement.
{"formula": "Er5Sb3", "space_group": "Pnma", "property": "orbital make-up of the electronic states", "method": {"name": "r²SCAN+rVV10, with Löwdin's projections of the states", "program": "our DFT code", "known_error": "In our tests on 61 crystals, our DFT code and VASP agreed within 0.05 eV on a centre and 1 point on a share nine times in ten, but another choice of orbitals often changes a share by 10 to 60% of itself, and typically moves a centre by 0.1 eV, or by 0.3 for an early metal's d and 0.7 for a metal's p."}, "notes": ["Our DFT code projects the states on free atoms' orbitals, made orthogonal by Löwdin's method, and our own script averages over energy, so counts and shares are approximate.", "A shell's centre is the mean energy of the middle 80% of its filled states, over all its element's atoms, and its marks are the means around their 10% and 90% points. Its count includes its share of the bonds, so a formally empty shell has one too.", "Energies are from the Fermi level, and states are counted down to −17 eV. A shell may have gaps between its marks, so its centre is a mean and needn't be a level. Weight in a distant band can pull a mark far out, and the centre too.", "Densities of states are of both spins, and are converged to about 5%, except beside narrow peaks and in dips. Those at the Fermi level are averaged over about 0.1 eV, so beside a steep edge they take in its tail.", "The rest of the states lies in shells that aren't named, such as most elements' outer s, or in no orbital, as between the atoms. Most metals' empty p shells aren't projected on, so their neighbours' counts and shares take in part of that weight.", "The d shell of Er is wide enough to take in part of the neighbours' states, so its weight in the filled states and at the Fermi level can be too high.", "These states are calculated without spin–orbit coupling, which would split Sb 5p.", "The remaining notes are on the crystal's structure and ground state.", "Er is calculated as trivalent, with its 4f electrons held in the core, so their moment and levels are left out. Its PAW file is pslibrary's, regenerated with an added f projector that was set by agreement with VASP.", "The ground state's values with spin–orbit coupling are our DFT code's without it, plus the changes that VASP finds in r²SCAN, since our DFT code can't add it with our PAW files that hold 4f electrons in the core."], "values": {"filled_shells": {"Er 5d": {"electrons_per_atom": 2.2, "centre_eV": -2.08, "lower_mark_eV": null, "upper_mark_eV": -0.2}, "Sb 5s": {"electrons_per_atom": 1.5, "centre_eV": -10.01, "lower_mark_eV": -10.6, "upper_mark_eV": -8.7}, "Sb 5p": {"electrons_per_atom": 3.7, "centre_eV": -3.26, "lower_mark_eV": -4.8, "upper_mark_eV": -2.1}}, "states_at_the_fermi_level_per_eV_per_atom": 0.63, "mean_states_per_eV_per_atom_in_ranges_from_the_fermi_level": {"−1.5 to 0 eV": 0.5, "−0.3 to 0 eV": 0.76, "0 to 0.3 eV": 0.65, "0 to 1.5 eV": 0.66}, "shares_at_the_fermi_level_percent": {"Er 5d": 87, "Sb 5p": 5, "the rest": 8}, "states_at_the_fermi_level_per_eV_per_atom_of_its_element": {"Er 5d": 0.88, "Sb 5s": 0.008, "Sb 5p": 0.083}}, "structure": {"cell": {"a": 11.67, "b": 9.129, "c": 8.001}, "sites": [["Er", "4c", 0.0046, 0.25, 0.0242], ["Er", "4c", 0.2273, 0.25, 0.3276], ["Er", "4c", 0.2911, 0.25, 0.8432], ["Er", "8d", 0.0662, 0.0591, 0.691], ["Sb", "4c", 0.4754, 0.25, 0.096], ["Sb", "8d", 0.1743, 0.5087, 0.0633]], "relaxed_in": "r²SCAN+rVV10", "starting_structure": "a measured one from the Crystallography Open Database"}, "ground_state": {"method": "r²SCAN+rVV10", "program": "our DFT code", "energy_above_hull_meV_per_atom": 0, "magnetic_order_without_4f_moments": "none"}, "notes_on_the_results": {"notes": ["Part of Er 5d lies far down, among the s bands, which pull its lower mark down to −6.8 eV, so that isn't given as a value.", "Within 1.5 eV of the Fermi level the density of states, per eV and atom and averaged over about 0.1 eV, is highest (0.94) at −0.40 eV. Unaveraged, it is under 0.002, as in a gap or a very light band, from about −1.58 to −1.33 eV."]}, "run_times": {"this_property": ["Our DFT code, r²SCAN+rVV10 single point with density of states (32 atoms, 60 k-points, 384-point k-mesh for the density of states): 7.9 min on 16 vCPUs (Intel Xeon)."]}}